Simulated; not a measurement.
{"formula": "Pd6Ag2P", "space_group": "Fm-3m", "property": "electric field gradients and quadrupole couplings", "method": {"name": "r²SCAN", "program": "dft", "known_error": "In our tests on 74 crystals, 83 quadrupole couplings of various elements lay typically 10% from the measured ones, and within 25% four times in five, though small ones can be far off."}, "notes": ["The gradients are for atoms at rest. Vzz is the tensor's principal value of largest size."], "values": {"sites": {"Pd": {"Vzz_1e21_V_per_m2": null}, "Ag": {"Vzz_1e21_V_per_m2": 0.0}, "P": {"Vzz_1e21_V_per_m2": 0.0}}}, "structure": {"cell": {"a": 8.313}, "sites": [["Pd", "24e", 0.2649, 0, 0], ["Ag", "8c", 0.25, 0.25, 0.25], ["P", "4a", 0, 0, 0]], "relaxed_in": "r²SCAN", "starting_structure": "a calculated one from the Alexandria database"}, "ground_state": {"method": "r²SCAN", "program": "dft", "energy_above_hull_meV_per_atom": 7, "magnetic_order": "none"}, "notes_on_the_results": {"notes": ["In 10²¹ V/m², Vzz comes out as +3.73 (asymmetry 0.00) at Pd. That isn't given as a value, since it's what is left of large parts that cancel, on which our codes have disagreed."]}, "run_times": {"this_property": ["r²SCAN single point with electric field gradients, 2 runs (9 atoms): 14 s (11×11×11 k-mesh) and 24 s (14×14×14 k-mesh) on 4 vCPUs (AMD EPYC)."]}}